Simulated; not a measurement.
{"formula": "YPt", "space_group": "Cmcm", "property": "Bader charges", "method": {"name": "r²SCAN, with Bader's analysis of the density", "program": "our DFT code", "known_error": "In our tests on over 100 crystals, our DFT code's and VASP's mean charges of an element differed by 0.01 e in the median, and by about 0.3 e at most, in perchlorates, where our DFT code's match a calculation with all the electrons."}, "notes": ["A Bader charge is not an oxidation state: in a salt it's usually smaller, and in an alloy it also counts how the atoms share the space.", "Our own script averages the atoms' charges, and gives any maximum of the density on a bond between two like atoms of a non-metal or metalloid to those atoms.", "Electrons between the atoms, as in an electride, count as an atom's unless the density has a maximum there.", "The values leave out spin–orbit coupling."], "caution": "The crystal's structure or ground state is in some doubt; see the notes after the results.", "values": {"mean_charges_e": {"Y": 1.75, "Pt": -1.75}, "mean_basin_volumes_Å3": {"Y": 15.1, "Pt": 29.2}}, "structure": {"cell": {"a": 3.781, "b": 10.535, "c": 4.444}, "sites": [["Y", "4c", 0, 0.1384, 0.25], ["Pt", "4c", 0, 0.4131, 0.25]], "relaxed_in": "r²SCAN", "starting_structure": "a calculated one from the Alexandria database"}, "ground_state": {"method": "r²SCAN", "program": "our DFT code", "energy_above_hull_meV_per_atom": 10, "magnetic_order": "none"}, "notes_on_the_results": {"notes": ["The remaining notes are on the crystal's structure and ground state.", "The crystal lies 10 meV per atom above another structure of this formula, one from the Materials Project in space group Pnma."]}, "run_times": {"this_property": ["Our DFT code, r²SCAN single point with Bader charges (4 atoms, 2,700 k-points): 30 s on 4 vCPUs (AMD EPYC)."]}}